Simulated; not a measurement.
{"formula": "C10H13BrN2O4", "space_group": "P2_1", "property": "relaxed structure and formation energy", "method": {"name": "r²SCAN+rVV10", "program": "dft", "known_error": "On molecular and organic crystals with hydrogen in our tests, none with a Hubbard U, it put 14 formation energies 0.1 eV per atom below their measured enthalpies, and made volumes 5% too small, on average. Its competing phases and elements may have used any of our builds. Put on one zero, their energies agreed within 0.13 meV per atom in nine of ten, but about one magnetic run in fifty ended in another state."}, "notes": ["The hull is built from a list of measured and predicted phases of these elements, in the same method. Most of those were relaxed by a learned potential and then loosely by DFT, which in a few left the potential's cell as it was.", "The formation energy leaves out zero-point energy, which matters with so much hydrogen, and in our tests those of compounds rich in N–H bonds lay 0.06 to 0.19 eV per atom below their measured enthalpies.", "The cohesive energy is relative to free atoms, and not to free molecules.", "An organic compound can lie far above the hull and still keep, since its bonds change only over high barriers.", "The groups are judged by their atoms' distances, and leave out bonds to metals.", "A label such as C1 counts that element's sites, in the structure's order.", "The formation energy is relative to graphite, H₂ molecules, O₂ molecules, N₂ molecules and solid Br₂.", "Our list of phases has no other structure of this formula, so none was compared.", "In a crystal of molecules, the gap in r²SCAN+rVV10 was typically 35 to 45% narrower than by G₀W₀ in our tests."], "structure": {"cell": {"a": 4.772, "b": 8.355, "c": 15.14, "beta": 97.56}, "sites": [["C", "2a", 0.0147, 0, 0.2912], ["C", "2a", 0.0127, 0.5936, 0.5592], ["C", "2a", 0.0668, 0.5911, 0.8688], ["C", "2a", 0.1024, 0.1038, 0.3617], ["C", "2a", 0.0988, 0.7678, 0.8495], ["C", "2a", 0.1379, 0.0115, 0.2054], ["C", "2a", 0.1916, 0.3847, 0.6992], ["C", "2a", 0.2182, 0.4784, 0.5519], ["C", "2a", 0.3107, 0.3733, 0.6209], ["C", "2a", 0.3231, 0.9514, 0.7644], ["H", "2a", 0.052, 0.172, 0.4965], ["H", "2a", 0.1211, 0.5928, 0.0065], ["H", "2a", 0.1304, 0.9621, 0.0373], ["H", "2a", 0.1829, 0.8914, 0.1821], ["H", "2a", 0.1204, 0.994, 0.7311], ["H", "2a", 0.1961, 0.1576, 0.0358], ["H", "2a", 0.2643, 0.1924, 0.3547], ["H", "2a", 0.2601, 0.3046, 0.7543], ["H", "2a", 0.271, 0.5308, 0.8747], ["H", "2a", 0.3364, 0.0785, 0.2147], ["H", "2a", 0.3981, 0.0274, 0.821], ["H", "2a", 0.4713, 0.285, 0.6125], ["H", "2a", 0.4769, 0.9446, 0.7177], ["O", "2a", 0.0456, 0.3716, 0.1238], ["O", "2a", 0.2471, 0.5556, 0.407], ["O", "2a", 0.2918, 0.7889, 0.7951], ["O", "2a", 0.4744, 0.8668, 0.5363], ["N", "2a", 0.0418, 0.0735, 0.0446], ["N", "2a", 0.3385, 0.4664, 0.4687], ["Br", "2a", 0.4974, 0.7677, 0.0533]], "relaxed_in": "r²SCAN+rVV10", "before_relaxation": {"source": "a measured one from the Crystallography Open Database", "space_group": "P2_1", "cell": {"a": 4.932, "b": 8.623, "c": 15.226, "beta": 95.77}, "sites": [["C", "2a", 0.0016, 0, 0.2873], ["C", "2a", 0.0236, 0.5885, 0.5644], ["C", "2a", 0.0764, 0.5885, 0.8712], ["C", "2a", 0.0872, 0.0999, 0.3579], ["C", "2a", 0.1074, 0.7628, 0.8532], ["C", "2a", 0.1206, 0.0112, 0.2005], ["C", "2a", 0.194, 0.3909, 0.6986], ["C", "2a", 0.2186, 0.4797, 0.5544], ["C", "2a", 0.3039, 0.3805, 0.6203], ["C", "2a", 0.333, 0.9434, 0.7701], ["H", "2a", 0.0333, 0.1549, 0.482], ["H", "2a", 0.1015, 0.5735, 0.0021], ["H", "2a", 0.1165, 0.9671, 0.0393], ["H", "2a", 0.1651, 0.908, 0.1812], ["H", "2a", 0.1653, 0.9807, 0.7399], ["H", "2a", 0.1755, 0.1427, 0.0409], ["H", "2a", 0.2204, 0.1741, 0.3511], ["H", "2a", 0.2523, 0.3225, 0.7439], ["H", "2a", 0.2551, 0.5383, 0.8731], ["H", "2a", 0.2882, 0.0707, 0.2084], ["H", "2a", 0.3837, 0.0075, 0.8206], ["H", "2a", 0.4359, 0.3062, 0.6122], ["H", "2a", 0.4736, 0.9471, 0.7308], ["O", "2a", 0.029, 0.3599, 0.1189], ["O", "2a", 0.2514, 0.556, 0.4108], ["O", "2a", 0.297, 0.7831, 0.7988], ["O", "2a", 0.4928, 0.8695, 0.5397], ["N", "2a", 0.0321, 0.0727, 0.0403], ["N", "2a", 0.3359, 0.469, 0.4697], ["Br", "2a", 0.4954, 0.7649, 0.0539]]}}, "values": {"formation_energy_eV_per_atom": -0.277, "energy_above_hull_meV_per_atom": 299, "cohesive_energy_eV_per_atom": 4.61, "band_gap_eV": 2.25, "gap_is_direct": true, "least_direct_gap_eV": 2.25, "density_g_per_cm3": 1.69, "volume_Å3_per_atom": 9.97, "magnetic_order": "none", "covalent_groups_of_non_metals_per_formula_unit": {"C10H13N2O4": 1}, "dimensions_of_bonding": 0, "is_polar": true, "nearest_neighbours_Å": {"H–N": 1.03, "C–H": 1.08, "C–O": 1.21, "O–N": 1.23, "C–C": 1.38, "H–Br": 2.31}, "neighbours": {"C1": "3 C (2 at 1.40 and 1 at 1.50 Å)", "C2, C4, C7 and C9": "1 H at 1.08 to 1.09 Å and 2 C at 1.38 to 1.40 Å (C–C–C 118 to 121°)", "C3": "1 H at 1.09 Å, 1 N at 1.48 Å and 2 C at 1.52 and 1.54 Å", "C5": "2 O at 1.21 and 1.33 Å (126° apart) and 1 C at 1.52 Å", "C6": "2 H at 1.09 Å (108° apart) and 2 C at 1.50 and 1.54 Å (C–C–C 112°)", "C8": "2 C at 1.39 Å and 1 N at 1.45 Å", "C10": "3 H at 1.09 Å and 1 O at 1.45 Å", "H1, H4, H5, H7, H8, H9, H10, H11, H12 and H13": "1 C at 1.08 to 1.09 Å", "H2, H3 and H6": "1 N at 1.03 to 1.04 Å, facing 1 Br at 2.31 to 2.38 Å (N–H···Br 142 to 156°)", "O1": "1 C at 1.21 Å", "O2 and O4": "1 N at 1.23 Å", "O3": "2 C at 1.33 and 1.45 Å (116° apart)", "N1": "3 H (2 at 1.03 and 1 at 1.04 Å) and 1 C at 1.48 Å", "N2": "2 O at 1.23 Å (123° apart) and 1 C at 1.45 Å", "Br": "3 H (1 at 2.31, 1 at 2.35 and 1 at 2.38 Å)"}, "lowest_mixture_of_other_formulas": [{"formula": "C", "share_of_atoms": 0.317}, {"formula": "(NH4)2CO3·H2O", "space_group": "Pnma", "share_of_atoms": 0.283, "formation_energy_eV_per_atom": -0.855, "structure_is_from": "OQMD"}, {"formula": "H2O", "space_group": "R-3", "share_of_atoms": 0.2, "formation_energy_eV_per_atom": -1.067, "structure_is_from": "the Materials Project"}, {"formula": "NH4Br", "space_group": "P-43m", "share_of_atoms": 0.2, "formation_energy_eV_per_atom": -0.6, "structure_is_from": "the Materials Project"}], "energy_above_that_mixture_meV_per_atom": 299}, "measured": ["Measured at 298 K: a = 4.932 Å, b = 8.623 Å, c = 15.226 Å and β = 95.77° (Wang, Acta Crystallographica E, 2009; COD 2223344). The relaxed volume is 7.1% smaller. In the measured cell, the relaxed fractional coordinates put every atom but H within 0.14 Å of its measured place, and every H within 0.27 Å. A measured place of H is often rough, above all where it was found with X-rays, which hardly see H and put it too near the atom that it is bonded to. One C atom's 2 nearest C in the measured crystal lie at a mean of 1.36 Å, and in the relaxed one the same atoms lie at a mean of 1.39 Å. Either the calculation or the measurement may be at fault, since published coordinates are often much less sure than the cell."], "notes_on_the_results": {"notes": ["DFT reaches this structure both by itself and after a learned potential has taken the relaxation's first steps. No distortion of lower symmetry was looked for, except any that an order of spins or orbitals brings, so the crystal may be unstable against one.", "Its volume ends 7% smaller than in the measured structure from which it began. The calculation leaves out thermal and zero-point expansion.", "The strongest bonds, judged by their lengths, form separate C₁₀H₁₃O₄N₂ groups and single Br atoms, and the shortest contact between those is H–Br at 2.31 Å. Between atoms other than H it is O–N at 3.04 Å.", "No moments survive from a start with parallel spins.", "The band gap is direct, at Γ."]}, "run_times": {"relaxation_and_ground_state": ["The learned potential PET-MAD, first guess at the structure, which DFT may not use (60 atoms): 43 s on 4 vCPUs (AMD EPYC).", "r²SCAN+rVV10 single point, 2 runs (60 atoms, 16 k-points, spin-polarised): 15 s each on 16 vCPUs (AMD EPYC).", "r²SCAN+rVV10 relaxation, 5 runs (60 atoms): from 13 s (16 k-points, 2 steps) to 39 s (16 k-points, 13 steps) on 16 vCPUs (AMD EPYC), summing to 2.2 min.", "r²SCAN+rVV10 single point with band energies, 2 runs (60 atoms, 16 k-points): 11 s (bands at 5 k-points) and 30 s (bands at 52 k-points) on 16 vCPUs (AMD EPYC).", "Together these used 58 vCPU-minutes."]}}